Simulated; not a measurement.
{"material": "amorphous SiO₂/largely crystalline HfO₂ with an oxide layer of 75% Zr and 25% Y", "family": "dipole layers between amorphous silica and largely crystalline hafnia", "design": {"dopant": "Y", "codopant": "Zr", "share": 75}, "added_cations_1e14_per_cm2": {"Y": 1.81, "Zr": 5.44}, "method": "Learned potentials made this structure. NEP89 quenched the two films, and PET-MAD relaxed them, and then, with every mass set to 25 u, melted the middle of the stack at 5000 K, held it at 3200 K for 4.5 ps, cooled it to 1400 K in 9 ps and then to 100 K, and relaxed it. r²SCAN at 500 eV (PAW, Γ point, dipole correction) then relaxed it for up to 12 steps, towards 0.12 eV/Å. Atoms tagged 0 stayed where the potentials put them, and those tagged 2 moved as one body. The undoped stacks' and crystalline oxides' values were calculated beforehand in the DFT code, with the same PAW files. A threshold shift is the vacuum step of a blank, which is the same stack with a layer of HfO₂, less this stack's.", "check_against_measurements": "This method missed its check: for six elements, differences between mean shifts were 0.32 V off, where 0.25 was allowed and predicting no change gives 0.44. That supports a large change's direction, and not its size. The other quantities are unchecked. Measured with Y alone, in other stacks: −0.14 V for 0.1 nm of its oxide, and −0.22 V for 0.7 nm (Zheng et al., IEEE Transactions on Electron Devices, 2022). No measured shift was compared for Zr.", "limits": "There is no silicon channel, gate metal or fixed charge, and the layer was put at the interface by hand. The potentials have no explicit long-range electrostatics. PET-MAD's energies favour large dipoles more than r²SCAN's do, so it probably exaggerates differences between layers. The slab's free faces can set its gap. The melt's height is fixed by an assumed volume for each oxide, which the added thickness mostly repeats.", "note": "This is one small glass. Its step scatters from glass to glass by 0.6 to 1.2 V, depending on the layer, so only the mean of many is a prediction. A state's shares are as the DFT code divides it among the atoms, and another division would give other shares.", "zero_of_the_shifts": "The blank only adds HfO₂ to HfO₂, which should shift nothing, yet its vacuum step lies 0.26 ± 0.05 V from that of the stack with no layer, for an unknown cause. So the zero of these shifts is unsure by about that much, and those from the blank were mostly more negative than the measured ones. This layer's mean shift is negative from the blank and positive from the stack with no layer, so the calculation doesn't show which way it moves a threshold.", "threshold_shift_of_all_cells_V": {"mean": -0.12, "standard_error": 0.061, "cells": 127, "mean_from_the_stack_with_no_layer": 0.141}, "r2SCAN": {"vacuum_step_hafnia_less_silica_eV": -2.25, "slab_gap_eV": 3.811, "highest_filled_state_shares": {"Si": 0.03, "O": 0.95, "Hf": 0.0, "Zr": 0.0, "Y": 0.01}, "lowest_empty_state_shares": {"Si": 0.0, "O": 0.46, "Hf": 0.54, "Zr": 0.0, "Y": 0.0}, "threshold_shift_V": 0.742, "largest_force_left_eV_per_angstrom": 0.068, "dopants": {"Y": {"effective_coordination_number": 5.3, "oxygen_bond_angstrom": 2.256, "share_of_its_oxygens_on_Si": 0.64, "share_of_its_oxygens_on_Hf": 0.45}, "Zr": {"effective_coordination_number": 5.09, "oxygen_bond_angstrom": 2.075, "share_of_its_oxygens_on_Si": 0.5, "share_of_its_oxygens_on_Hf": 0.42}}, "Si_O_Si_bridges": 39, "oxygens_on_one_Si": 18, "O_O_bonds": 0}, "structure_from_the_learned_potentials": {"cell_angstrom": [10.5, 10.5, 29.0], "elements": "Si O O O O O O Si O Si O O Si O Si Si O O O O O O O Si O Si Si Si O Si O O Si O Si O O O Si Si O O O O O O Si Si O O O O O O Si Si O O O O O Si Si O O O O Si O Si O Si O Hf Hf O Hf Hf Hf O O Hf Hf O O Hf Hf O Hf O O O O O O O Hf O Hf Hf O O O Hf O O O O O O Hf O O Hf O O O Hf O O O Hf O O O Hf O Hf O O O O O O O Hf Hf O Hf Hf O O O O O O O Zr Y Zr O Zr O O O Y O O Zr O Zr O Zr O O O O", "tags": "00010101010100010110011010101001110000010110100111100011001011001011111012222121222122121121212221111221221122111111122222211221112121211221211111111111111111111111111", "positions_angstrom": [[4.192, 7.309, 6.231], [10.113, 2.678, 6.907], [5.676, 0.878, 5.109], [7.347, 7.328, 12.222], [7.445, 2.252, 6.615], [2.671, 8.22, 10.165], [2.158, 2.069, 6.386], [3.902, 8.842, 11.058], [2.629, 6.923, 6.004], [1.087, 2.324, 12.229], [1.363, 6.406, 8.332], [2.474, 5.55, 10.461], [7.486, 5.762, 8.566], [6.693, 7.176, 8.453], [5.198, 10.013, 5.928], [8.093, 0.341, 9.756], [8.448, 8.192, 6.365], [7.662, 5.447, 10.179], [0.41, 7.094, 10.628], [10.499, 6.681, 5.964], [5.989, 3.708, 5.242], [3.771, 3.309, 10.062], [1.453, 6.097, 12.922], [3.377, 1.341, 7.182], [10.103, 8.093, 12.875], [1.363, 6.176, 6.704], [5.085, 3.062, 16.947], [5.959, 2.256, 5.992], [5.499, 1.91, 12.512], [1.162, 3.162, 7.068], [6.44, 9.789, 6.95], [9.43, 5.704, 12.218], [1.788, 6.856, 9.826], [8.854, 10.364, 11.126], [8.837, 1.728, 7.212], [5.156, 6.067, 5.872], [8.263, 9.516, 8.768], [6.666, 4.734, 7.612], [5.213, 7.354, 9.069], [0.598, 0.313, 14.398], [4.788, 8.552, 5.325], [6.58, 0.692, 10.3], [4.825, 5.839, 9.542], [4.737, 2.256, 7.092], [4.155, 10.442, 11.279], [1.644, 3.34, 8.623], [6.424, 5.077, 6.018], [5.653, 0.569, 11.667], [7.35, 4.617, 12.795], [0.634, 4.466, 14.713], [1.2, 0.958, 13.079], [8.926, 6.031, 7.882], [8.643, 1.626, 8.82], [3.774, 10.405, 6.598], [7.804, 5.817, 11.77], [1.921, 4.741, 13.722], [4.245, 7.67, 7.829], [7.83, 5.786, 5.517], [5.239, 8.453, 10.204], [1.404, 4.589, 6.381], [2.152, 3.457, 12.738], [0.187, 6.782, 12.187], [8.938, 6.659, 6.372], [8.978, 0.225, 6.6], [9.252, 8.019, 16.723], [2.813, 1.052, 8.679], [7.564, 8.62, 14.722], [2.507, 2.389, 9.593], [1.547, 1.887, 10.766], [3.948, 4.885, 10.531], [4.595, 4.995, 11.971], [8.029, 9.513, 7.158], [5.007, 6.73, 19.444], [9.398, 1.388, 23.464], [4.15, 9.221, 22.363], [0.652, 7.782, 23.887], [5.899, 1.386, 23.464], [0.399, 1.664, 17.566], [9.398, 6.637, 23.463], [3.66, 1.357, 19.695], [2.4, 8.105, 22.07], [7.648, 9.224, 22.366], [2.4, 6.634, 23.46], [4.457, 3.706, 20.232], [0.646, 5.342, 23.83], [0.649, 3.971, 22.361], [9.525, 4.809, 19.473], [7.644, 5.344, 23.836], [2.309, 10.197, 19.513], [0.438, 9.597, 20.258], [7.65, 2.536, 23.89], [0.135, 5.394, 17.732], [5.9, 2.857, 22.075], [4.007, 8.993, 20.318], [7.65, 7.786, 23.891], [4.148, 7.782, 23.889], [7.648, 3.974, 22.364], [1.667, 10.3, 17.564], [5.867, 4.902, 19.208], [8.651, 9.876, 16.024], [5.9, 0.177, 18.758], [2.399, 2.854, 22.069], [4.147, 2.533, 23.889], [5.806, 8.698, 19.229], [7.644, 0.095, 23.839], [9.387, 0.135, 21.879], [8.592, 2.726, 15.011], [7.122, 5.457, 17.679], [0.652, 2.533, 23.888], [2.395, 0.13, 21.878], [2.438, 3.103, 19.557], [6.193, 2.891, 18.228], [2.572, 5.26, 19.088], [5.801, 1.714, 20.002], [1.833, 7.208, 16.583], [3.226, 4.807, 14.67], [1.866, 7.946, 19.113], [0.65, 9.221, 22.362], [9.398, 8.109, 22.075], [5.894, 0.134, 21.879], [0.646, 0.092, 23.832], [4.149, 3.972, 22.362], [2.396, 5.38, 21.877], [8.472, 5.284, 15.46], [7.63, 9.143, 20.172], [5.899, 6.634, 23.463], [5.893, 5.383, 21.877], [5.397, 10.41, 16.73], [1.061, 1.457, 19.513], [9.507, 6.77, 19.501], [4.15, 0.091, 23.834], [7.761, 1.487, 20.184], [5.9, 8.107, 22.075], [1.508, 9.576, 14.831], [9.387, 5.384, 21.878], [9.055, 0.026, 19.835], [0.155, 7.322, 18.019], [9.399, 2.858, 22.075], [2.399, 1.385, 23.462], [3.028, 6.8, 20.126], [4.149, 5.34, 23.833], [1.906, 3.013, 17.636], [9.404, 0.148, 17.837], [0.649, 3.971, 20.285], [7.577, 4.342, 20.15], [4.334, 4.363, 17.514], [4.387, 1.647, 16.651], [7.389, 6.896, 16.129], [5.3, 3.798, 13.491], [5.548, 8.224, 13.754], [7.146, 0.573, 16.156], [7.943, 3.648, 16.597], [4.517, 9.301, 15.214], [10.111, 2.927, 12.403], [6.398, 9.892, 12.633], [2.209, 5.0, 16.719], [6.025, 3.465, 15.696], [4.056, 9.22, 17.828], [8.467, 9.188, 12.68], [0.416, 1.336, 15.629], [9.269, 4.078, 13.794], [9.37, 3.088, 17.967], [2.646, 8.959, 16.319], [4.025, 8.113, 12.501], [5.843, 6.63, 14.912], [6.591, 8.478, 17.377], [9.511, 10.315, 14.21]]}, "structure_after_r2SCAN": {"cell_angstrom": [10.5, 10.5, 29.0], "elements": "Si O O O O O O Si O Si O O Si O Si Si O O O O O O O Si O Si Si Si O Si O O Si O Si O O O Si Si O O O O O O Si Si O O O O O O Si Si O O O O O Si Si O O O O Si O Si O Si O Hf Hf O Hf Hf Hf O O Hf Hf O O Hf Hf O Hf O O O O O O O Hf O Hf Hf O O O Hf O O O O O O Hf O O Hf O O O Hf O O O Hf O O O Hf O Hf O O O O O O O Hf Hf O Hf Hf O O O O O O O Zr Y Zr O Zr O O O Y O O Zr O Zr O Zr O O O O", "tags": "00010101010100010110011010101001110000010110100111100011001011001011111012222121222122121121212221111221221122111111122222211221112121211221211111111111111111111111111", "positions_angstrom": [[4.192, 7.309, 6.231], [10.113, 2.678, 6.907], [5.676, 0.878, 5.109], [7.213, 7.216, 12.16], [7.445, 2.252, 6.615], [2.589, 8.243, 10.124], [2.158, 2.069, 6.386], [3.824, 8.85, 11.01], [2.629, 6.923, 6.004], [1.029, 2.318, 12.214], [1.363, 6.406, 8.332], [2.457, 5.572, 10.487], [7.486, 5.762, 8.566], [6.693, 7.176, 8.453], [5.198, 10.013, 5.928], [8.063, 0.348, 9.733], [8.448, 8.192, 6.365], [7.637, 5.376, 10.154], [0.355, 7.027, 10.621], [10.499, 6.681, 5.964], [5.989, 3.708, 5.242], [3.738, 3.313, 10.083], [1.345, 6.078, 12.963], [3.377, 1.341, 7.182], [9.967, 8.02, 12.821], [1.363, 6.176, 6.704], [4.89, 2.762, 16.884], [5.959, 2.256, 5.992], [5.438, 1.864, 12.489], [1.162, 3.162, 7.068], [6.44, 9.789, 6.95], [9.348, 5.622, 12.205], [1.747, 6.851, 9.826], [8.816, 10.351, 11.095], [8.837, 1.728, 7.212], [5.156, 6.067, 5.872], [8.263, 9.516, 8.768], [6.666, 4.734, 7.612], [5.213, 7.354, 9.069], [0.376, 0.156, 14.281], [4.788, 8.552, 5.325], [6.542, 0.677, 10.277], [4.815, 5.841, 9.547], [4.737, 2.256, 7.092], [4.082, 10.448, 11.22], [1.644, 3.34, 8.623], [6.424, 5.077, 6.018], [5.59, 0.532, 11.627], [7.271, 4.511, 12.748], [0.522, 4.335, 14.672], [1.151, 1.056, 13.229], [8.926, 6.031, 7.882], [8.643, 1.626, 8.82], [3.774, 10.405, 6.598], [7.728, 5.719, 11.742], [1.814, 4.703, 13.713], [4.245, 7.67, 7.829], [7.83, 5.786, 5.517], [5.189, 8.452, 10.204], [1.404, 4.589, 6.381], [2.081, 3.478, 12.675], [0.089, 6.716, 12.171], [8.938, 6.659, 6.372], [8.978, 0.225, 6.6], [9.03, 7.953, 16.707], [2.813, 1.052, 8.679], [7.426, 8.498, 14.686], [2.489, 2.376, 9.6], [1.534, 1.835, 10.777], [3.924, 4.894, 10.53], [4.563, 5.014, 11.977], [8.029, 9.513, 7.158], [4.753, 6.429, 19.39], [9.141, 1.075, 23.398], [3.893, 8.908, 22.297], [0.394, 7.469, 23.821], [5.642, 1.073, 23.398], [0.11, 1.436, 17.586], [9.141, 6.324, 23.397], [3.428, 1.067, 19.602], [2.143, 7.792, 22.004], [7.391, 8.911, 22.3], [2.142, 6.321, 23.394], [4.224, 3.424, 20.169], [0.389, 5.029, 23.763], [0.392, 3.658, 22.295], [9.286, 4.588, 19.409], [7.387, 5.031, 23.77], [2.105, 9.892, 19.371], [0.174, 9.293, 20.151], [7.393, 2.223, 23.824], [-0.088, 5.218, 17.684], [5.642, 2.544, 22.008], [3.756, 8.681, 20.257], [7.393, 7.472, 23.824], [3.891, 7.47, 23.823], [7.39, 3.661, 22.298], [1.314, 9.987, 17.478], [5.642, 4.624, 19.113], [8.604, 9.841, 15.893], [5.678, -0.142, 18.723], [2.142, 2.541, 22.003], [3.89, 2.22, 23.822], [5.557, 8.391, 19.221], [7.387, -0.218, 23.772], [9.13, -0.178, 21.813], [8.438, 2.598, 14.933], [6.912, 5.233, 17.619], [0.394, 2.22, 23.822], [2.138, -0.183, 21.812], [2.217, 2.829, 19.464], [5.984, 2.604, 18.17], [2.34, 4.969, 19.029], [5.566, 1.429, 19.929], [1.585, 7.021, 16.524], [3.096, 4.747, 14.686], [1.641, 7.637, 19.087], [0.392, 8.908, 22.296], [9.141, 7.796, 22.009], [5.637, -0.179, 21.812], [0.389, -0.221, 23.765], [3.892, 3.659, 22.295], [2.139, 5.067, 21.811], [8.323, 5.146, 15.426], [7.37, 8.803, 20.127], [5.642, 6.321, 23.397], [5.636, 5.07, 21.811], [5.22, 10.104, 16.695], [0.857, 1.179, 19.445], [9.257, 6.55, 19.441], [3.892, -0.222, 23.768], [7.501, 1.17, 20.183], [5.643, 7.794, 22.009], [1.298, 9.415, 14.668], [9.13, 5.071, 21.812], [8.783, -0.298, 19.785], [-0.078, 7.15, 17.986], [9.142, 2.545, 22.009], [2.142, 1.072, 23.395], [2.792, 6.49, 20.085], [3.892, 5.028, 23.767], [1.635, 2.758, 17.544], [9.096, -0.01, 17.843], [0.398, 3.696, 20.209], [7.336, 4.064, 20.086], [4.101, 4.038, 17.47], [4.214, 1.347, 16.566], [7.241, 6.785, 16.065], [5.206, 3.747, 13.467], [5.448, 8.075, 13.671], [6.971, 0.312, 16.133], [7.739, 3.5, 16.519], [4.343, 9.025, 15.18], [10.032, 2.876, 12.342], [6.284, 9.81, 12.575], [1.978, 4.795, 16.691], [5.838, 3.235, 15.658], [3.682, 9.103, 17.785], [8.32, 9.09, 12.527], [-0.116, 0.852, 15.682], [9.142, 3.967, 13.754], [9.133, 2.902, 17.91], [2.401, 8.755, 16.181], [3.908, 8.102, 12.445], [5.774, 6.441, 14.768], [6.194, 8.128, 17.352], [9.313, 10.229, 13.937]]}, "run_times": ["melt and quench of 2 cells with the learned potential PET-MAD, 64 runs (167 atoms): 2,131 to 6,857 s each on 4 vCPUs (AMD EPYC, Intel Xeon).", "r²SCAN relaxation, 127 runs (167 atoms): 118 to 1,053 s each on 16 vCPUs (AMD EPYC, Intel Xeon).", "HSE06 single point, 4 runs (167 atoms): 379 to 1,100 s each on 16 vCPUs (AMD EPYC)."]}